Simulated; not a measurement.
{"formula": "In2AsP", "space_group": "P-4m2", "property": "point defect", "of": {"defect": "interstitial P"}, "method": {"name": "r²SCAN+rVV10 supercell at one k-point, searched from several starting structures in PBEsol, corrected for its size, and set against HSE06's band edges", "program": "VASP 6.6.1, with our DFT code for the band edges and the permittivity, and pydefect 0.10.1 for the correction", "known_error": "This sort of defect wasn't checked systematically, but donors' levels deeper than 0.1 eV were 0.4 eV from measured ones on average, and anion vacancies' 0.6 eV; formation energies were 0.5 eV off for Schottky and Frenkel pairs, nearly all in halides, and a like calculation of neutral oxygen vacancies was 0.8 eV off."}, "notes": ["Charges from +1 to −3 were calculated, in a supercell of 48 atoms whose images lie 11.2 Å apart. There, at one mean-value k-point, away from Γ, VASP relaxed 17 defect structures with PBEsol, and then, with r²SCAN+rVV10, the best at each charge that the defect held. A relaxation stops, often at its first step in the second functional, once it is predicted to gain under 4 meV more in the first or 8 meV in the second, and that gain is counted. One that runs out of steps may have up to 50 meV left. The size correction (after Kumagai and Oba) uses a static permittivity of 13.9 to 14.0 by axis.", "Each charge's spin was chosen in PBEsol, at a k-point that splits degenerate levels, so a higher one may be the true one. Only its likeliest places were calculated, so a lower one may have been missed. Only the nearest neighbours are listed, so longer bonds may be left out."], "caution": "Some of these results are doubtful; see the notes after them.", "structure": {"cell": {"a": 4.231, "c": 5.98}, "sites": [["In", "2g", 0, 0.5, 0.2578], ["As", "1a", 0, 0, 0], ["P", "1c", 0.5, 0.5, 0.5]], "relaxed_in": "r²SCAN+rVV10", "starting_structure": "a calculated one from the Materials Project"}, "values": {"host_band_gap_eV": 0.88, "stable_charges": [1, 0], "transition_levels": [{"charges": "+1/0", "above_valence_band_eV": 0.66, "below_conduction_band_eV": 0.22}], "formation_energy_with_fermi_level_at_valence_band_top_eV": {"+1": 2.02, "0": 2.68, "-1": 3.66}, "formation_energy_with_fermi_level_in_mid_gap_eV": 2.46, "growth_for_these_energies": {"favours_the_defect": "most", "chemical_potentials_from_elements_at_0_K_eV": {"P": 0.0}, "in_equilibrium_with": ["elemental P"]}, "opposite_growth": {"chemical_potentials_from_elements_at_0_K_eV": {"P": -0.7}, "in_equilibrium_with": ["elemental In", "solid InAs from the Materials Project"], "adds_to_formation_energy_eV": 0.71}, "unpaired_electrons": {"+1": 0, "0": 1}, "capture_of_a_carrier": {"charge_before": 0, "captures": "hole", "zero_phonon_line_eV": 0.66, "relaxation_energy_eV": 0.63, "mean_phonon_energy_meV": null, "huang_rhys_factor": null, "classical_barrier_to_nonradiative_capture_eV": null, "emission_peak_if_radiative_eV": null, "emission_width_at_300_K_eV": null}}, "ground_state": {"method": "r²SCAN+rVV10", "program": "our DFT code", "energy_above_hull_meV_per_atom": 5, "magnetic_order": "none"}, "notes_on_the_results": {"notes": ["Aligned by the mean electrostatic potential, HSE06's valence-band top lies 0.18 eV below r²SCAN+rVV10's, and its conduction-band bottom 0.14 eV above r²SCAN+rVV10's, whose gap is 0.56 eV with the supercell's settings. Unless it is said below, a deep level stays put while those edges move, so its depth changes by that edge's shift.", "No negative state was found to be stable in the gap (though the crossing (0/−1) lies only 0.10 eV inside the conduction band).", "At a charge of 0, with one unpaired electron and 70% of the atoms' spin on two P, it has 1 P at 2.13 Å and 2 In at 2.49 to 2.60 Å, and one P atom has moved 1.2 Å away from it. At a charge of +1, it has 1 P at 2.20 Å, 1 As at 2.37 Å and 1 In at 2.46 Å, and one In atom has moved 1.0 Å away from it.", "These energies put the crystal 5 meV per atom above its competing phases of other formulas, which is within the functional's error, so it is taken as level with them, which narrows the chemical potentials' range or fixes them.", "At a charge of 0 the defect can capture a hole from the valence-band top, which frees 0.66 eV. The atoms then rearrange, by 22.5 amu^½ Å in mass-weighted distance, and give 0.63 eV to phonons, so the emission peaks at 0.03 eV. Of that relaxation, 0.04 eV is the correction for the cell's size, mostly for the ions' polarisation beyond it. The motion and its forces are only those within the cell. An atom moves by 1.5 Å or more, so that distance is too long if a like site lies nearer. By the forces that set off that motion, the phonons' mean energy is 15 meV, and so the Huang–Rhys factor is 43. That makes the band 0.23 eV wide at half its height in the cold, and 0.43 eV at 300 K. The two states' parabolas cross 0.00 eV up, which is the classical barrier to capture without light. Any error in HSE06's gap passes into these energies. One pair of parabolas doesn't describe so long a move, so the phonons' energy, the Huang–Rhys factor and the barrier can't be trusted. By these energies so much of what the capture frees goes to phonons that it would hardly give light, so its peak and width are only for information. In our tests in GaN, this method's emission peaks were 0.15 to 0.9 eV too low.", "With the Fermi level at the valence-band top, the formation energy is 6.79 eV at a charge of −2 and 8.70 eV at −3. By these runs those charges are never stable, and in a larger cell the defect may not keep them.", "Another form of this crystal is 3 meV per atom lower, so this one may be unstable to a distortion that this supercell can't hold.", "The remaining notes are on the crystal's structure and ground state.", "At its size, the gap in r²SCAN+rVV10 is typically 20 to 40% too narrow, by our tests, and can be under half the real one."]}, "run_times": {"this_property": ["Our DFT code, r²SCAN single point, 2 runs (4 atoms): 4 s (96 k-points) and 6 s (392 k-points) on 4 vCPUs (AMD EPYC).", "Our DFT code, r²SCAN single point with band energies, 3 runs (4 atoms): from 6 s (216 k-points, bands at 3 k-points) to 10 s (216 k-points, bands at 123 k-points) on 4 vCPUs (AMD EPYC), summing to 22 s.", "Our DFT code, HSE06 single point (4 atoms, 245 k-points): 21 s on 16 vCPUs (AMD EPYC).", "Our DFT code, r²SCAN DFPT Γ-point phonons, permittivity and Born charges with their ground state (4 atoms, 392 k-points, further k-points of its own for the field's response): 32 s on 16 vCPUs (AMD EPYC).", "pydefect, finite-size charge corrections, 24 runs: 2 to 4 s each on 4 vCPUs (AMD EPYC), summing to 53 s.", "Its runs, timed or not, include those on the perfect crystal, and any on an element, but not those behind its hull of competing phases."]}}